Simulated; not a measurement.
{"formula": "CoGe", "space_group": "Pnma", "property": "magnetic ground state among collinear orders", "method": {"name": "r²SCAN", "program": "dft", "known_error": "On insulators without a U in our tests, it told rightly whether a magnet has a net moment or is an antiferromagnet in 124 of 135, missed measured ordered moments by 0.4 μB on average, and gave an order to 9 of 22 that really have none."}, "notes": ["The moments are spins alone, and a site's is that within a sphere whose radius is about 0.4 of its atom's shortest bond."], "caution": "Some of these results are doubtful; see the notes after them.", "structure": {"cell": {"a": 5.472, "b": 3.121, "c": 6.115}, "sites": [["Co", "4c", 0.0026, 0.25, 0.1984], ["Ge", "4c", 0.1947, 0.25, 0.5659]], "relaxed_in": "r²SCAN", "starting_structure": "a calculated one from the Alexandria database"}, "values": {"magnetic_order": "antiferromagnetic", "kind_of_order_is_decided_in_this_method": true, "net_moment_μB_per_formula_unit": 0.0, "site_moments_μB": {"Co": [1.02, -1.02]}, "list_of_orders": [{"order": "the ground state's order (spins opposed in all of the Co–Co pairs at 2.81 Å and all at 2.85 Å)", "energy_meV_per_magnetic_atom": -46}, {"order": "spins opposed in all of the Co–Co pairs at 2.81 Å and none at 2.85 Å", "energy_meV_per_magnetic_atom": -30}, {"order": "spins opposed in half of the Co–Co pairs at 2.81 Å and half at 2.85 Å (0.6 to 1.0 μB on Co)", "energy_meV_per_magnetic_atom": -14.2}, {"order": "spins opposed in none of the Co–Co pairs at 2.81 Å and half at 2.85 Å", "energy_meV_per_magnetic_atom": -12.4}, {"order": "parallel spins (0.7 μB on Co)", "energy_meV_per_magnetic_atom": 0}]}, "ground_state": {"method": "r²SCAN", "program": "dft", "energy_above_hull_meV_per_atom": 0}, "notes_on_the_results": {"notes": ["By their coarse meshes of k-points, the list's energies can be several meV off.", "One compound that might be among its lowest competing phases, Co₁₉Ge₁₂ (structure by analogy, space group C2, with 31 atoms in its primitive cell), went uncalculated, so the energy above the hull may be too low.", "Spins are opposed in all of the Co–Co pairs at 2.81 Å and in all at 2.88 Å. The spins form alternating (101) layers, 1.6 to 2.5 Å apart.", "This is the lowest state found from 14 collinear starts. The list's distances and energies, per Co, are from rougher runs with fewer k-points, on the structure relaxed from parallel spins. With the two compared states relaxed and with the full k-points, this state lies 55 meV per Co below parallel spins. The list leaves out further states, from −2.3 up.", "Calculated moments can open a gap as narrow as this crystal's in one that is really a metal, as r²SCAN's do in TaSe₂, though a real gap may also be wider."]}}